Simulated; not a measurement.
{"formula": "Ti2ZnN", "space_group": "P6_3/mmc", "property": "orbital make-up of the electronic states", "method": {"name": "r²SCAN, with Löwdin's projections of the states", "program": "our DFT code", "known_error": "In our tests on 61 crystals, our DFT code and VASP agreed within 0.05 eV on a centre and 1 point on a share nine times in ten, but another choice of orbitals often changes a share by 10 to 60% of itself, and typically moves a centre by 0.1 eV, or by 0.3 for an early metal's d and 0.7 for a metal's p."}, "notes": ["Our DFT code projects the states on free atoms' orbitals, made orthogonal by Löwdin's method, and our own script averages over energy, so counts and shares are approximate.", "A shell's centre is the mean energy of the middle 80% of its filled states, over all its element's atoms, and its marks are the means around their 10% and 90% points. Its count includes its share of the bonds, so a formally empty shell has one too.", "What a shell has below the lowest energy that is counted, as in the 2s bands of N, O and F, is left out, so its count can be short.", "In our tests against measurement (in arXiv:1505.05245 and arXiv:2007.11150), r²SCAN put the d states of Zn and Cd 1.6 to 3.2 eV too high.", "Energies are from the Fermi level, and states are counted down to −12 eV, or −17 for Zn 3d. A shell may have gaps between its marks, so its centre is a mean and needn't be a level. Weight in a distant band can pull a mark far out, and the centre too.", "Densities of states are of both spins, and are converged to about 5%, except beside narrow peaks and in dips. Those at the Fermi level are averaged over about 0.1 eV, so beside a steep edge they take in its tail.", "The rest of the states lies in shells that aren't named, such as most elements' outer s, or in no orbital, as between the atoms. Most metals' empty p shells aren't projected on, so their neighbours' counts and shares take in part of that weight."], "values": {"filled_shells": {"Ti 3d": {"electrons_per_atom": 2.8, "centre_eV": -2.32, "lower_mark_eV": -6.0, "upper_mark_eV": -0.4}, "Zn 3d": {"electrons_per_atom": 9.9, "centre_eV": -6.92, "lower_mark_eV": -7.2, "upper_mark_eV": -6.6}, "N 2p": {"electrons_per_atom": 4.1, "centre_eV": -5.56, "lower_mark_eV": -6.7, "upper_mark_eV": -4.6}}, "states_at_the_fermi_level_per_eV_per_atom": 0.47, "mean_states_per_eV_per_atom_in_ranges_from_the_fermi_level": {"−1.5 to 0 eV": 0.67, "−0.3 to 0 eV": 0.43, "0 to 0.3 eV": 0.56, "0 to 1.5 eV": 0.56}, "shares_at_the_fermi_level_percent": {"Ti 3d": 82, "N 2p": 2, "Zn 3d": 1, "the rest": 14}, "states_at_the_fermi_level_per_eV_per_atom_of_its_element": {"Ti 3d": 0.78, "Zn 3d": 0.019, "N 2p": 0.045}}, "structure": {"cell": {"a": 3.005, "c": 13.302}, "sites": [["Ti", "4f", "1/3", "2/3", 0.5846], ["Zn", "2c", "1/3", "2/3", 0.25], ["N", "2a", 0, 0, 0]], "relaxed_in": "r²SCAN", "starting_structure": "a calculated one from the Open Quantum Materials Database"}, "ground_state": {"method": "r²SCAN", "program": "our DFT code", "energy_above_hull_meV_per_atom": 39, "magnetic_order": "none"}, "notes_on_the_results": {"notes": ["Within 1.5 eV of the Fermi level the density of states, per eV and atom and averaged over about 0.1 eV, is highest (1.01) at −0.90 eV. It stays above half of that from −1.13 to −0.48 eV. Within 1.5 eV of the Fermi level it is lowest (0.40) at +0.55 eV.", "The remaining notes are on the crystal's structure and ground state.", "The crystal lies 39 meV per atom above another structure of this formula, one from the Materials Project in space group Cmcm."]}, "run_times": {"this_property": ["Our DFT code, r²SCAN single point with density of states (8 atoms, 588 k-points, 3,125-point k-mesh for the density of states): 14 s on 4 vCPUs (AMD EPYC)."]}}